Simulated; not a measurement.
{"formula": "Ag2CdI4", "space_group": "I-42m", "property": "lattice thermal conductivity", "of": {"temperature_K": 600}, "method": {"name": "the phonons' Boltzmann equation with three-phonon, four-phonon and isotope scattering, and wave-like tunnelling between branches, on forces from r²SCAN+rVV10", "program": "The DFT code, phono3py 4.13 and FourPhonon 1.3, with our own scripts for the force constants", "known_error": "In our tests near 300 K, some in PBEsol, crystals that were too anharmonic for this method or had imaginary modes came out at 0.3 to 4 times the measured value."}, "notes": ["The crystal is taken as perfectly ordered, and any mixing of its elements on one kind of site, as in a solid solution, would usually lower the conductivity, and greatly if their masses differ widely.", "Wavevectors q are in the reciprocal axes of the conventional cell.", "The values leave out spin–orbit coupling.", "The remaining notes are on the crystal's structure and ground state.", "r²SCAN+rVV10 puts Cu's and Ag's filled d levels too high, so such a compound's gap is typically 1 to 2 eV too narrow, and can close.", "With spin–orbit coupling a gap in r²SCAN+rVV10 is usually too narrow, so it needn't be nearer the real one than the gap without."], "caution": "Some of these results are doubtful; see the notes after them.", "values": {"conductivity_W_per_m_K": null}, "structure": {"cell": {"a": 6.386, "c": 12.574}, "sites": [["Ag", "4d", 0, 0.5, 0.25], ["Cd", "2a", 0, 0, 0], ["I", "8i", 0.2339, 0.2339, 0.384]], "relaxed_in": "r²SCAN+rVV10", "starting_structure": "a calculated one from the Materials Project"}, "ground_state": {"method": "r²SCAN+rVV10", "program": "dft", "energy_above_hull_meV_per_atom": 21, "magnetic_order": "none"}, "notes_on_the_results": {"notes": ["The conductivity isn't settled, since in displacements as large as thermal motion's at 600 K the cubic forces are 44.6% of the harmonic ones, and we trust force constants of the lattice at rest only up to 30%. The fitted force constants give no imaginary phonon.", "Its phonons' widths are on average 27.1% of their frequencies, counting none as over 100%, where we trust this perturbation theory only up to 8%. Without four-phonon scattering, whose calculated rates are unsure once they are so high, the mean width would be 10.3%. The solution itself came to 0.24 W/(m K), as a mean over directions. That and the figures below may be far off, and count as no values. In our tests, crystals that were too anharmonic mostly came out at 0.4 to 0.9 times their measured conductivities, but CuI at 4 times. The force constants were fitted to the forces in 148 randomly displaced supercells, with Born charges found by perturbation theory with r²SCAN.", "By direction, the solution came to 0.24 W/(m K) in the plane of a and b, and 0.24 along c.", "The heat capacity is 1.13 MJ/(m³ K). In displacements as large as classical thermal motion's, the cubic forces are 45% of the harmonic ones. The strongest bonds set that figure, which says little of a loosely held atom. Over all the modes, most of which carry little heat, the phonons' widths are on average 27.1% of their frequencies, and would be 10.3% without four-phonon scattering. Four-phonon collisions make 51% of the scattering of those that carry the heat.", "Half of the heat is carried by phonons below 14 cm⁻¹, and nine tenths below 34, in a spectrum that reaches 153 and whose widest gap runs from 53 to 76. Half is carried by free paths of over 4.5 nm, in modes that hold 0.78% of the heat capacity. Half is carried by phonons that are faster than 1.00 km/s, and half by those that live longer than 3.5 ps. These medians follow whichever modes still carry the heat, so more scattering can raise them.", "By frequency, in steps of 5 cm⁻¹ from zero, the shares of the heat are 7, 24, 21, 18, 10, 6, 5, 3, 0 and 1%, with 5% above 50. By branch, counted from the lowest at each wavevector, the first 6 carry 28, 32, 20, 3, 4 and 2%, and the other 15 together 11%.", "These are the 8 modes with the largest shares of the heat on this mesh of 1,694 wavevectors, each with its number of equivalent wavevectors, its frequency, speed and lifetime, and their joint share: branch 2 at q = (1/11, 0, 1/7), ×8, 8 cm⁻¹, 1.3 km/s, 15 ps, 3.3%; branch 3 at q = (1/11, 0, 1/7), ×8, 13 cm⁻¹, 2.1 km/s, 5.4 ps, 3.0%; branch 2 at q = (1/11, 0, 0), ×4, 5 cm⁻¹, 1.1 km/s, 28 ps, 2.7%; branch 2 at q = (1/11, 1/11, 1/7), ×8, 7 cm⁻¹, 1.2 km/s, 16 ps, 2.6%; branch 3 at q = (1/11, 0, 0), ×4, 10 cm⁻¹, 2.0 km/s, 8.3 ps, 2.6%; branch 2 at q = (2/11, 1/11, 1/7), ×16, 11 cm⁻¹, 1.4 km/s, 6.2 ps, 2.5%; branch 1 at q = (1/11, 0, 0), ×4, 4 cm⁻¹, 0.94 km/s, 32 ps, 2.2%; branch 3 at q = (0, 0, 1/7), ×2, 8 cm⁻¹, 2.0 km/s, 19 ps, 2.2%. The modes nearest Γ also stand for the longer waves that the mesh misses, so their shares, and those of the lowest frequencies, depend on the mesh. The four-phonon rates are sampled at random, so the lifetime and share of a mode that is scattered mostly that way can be far off.", "It would be 64% higher without four-phonon scattering, the same with one isotope of each element, and the same by relaxation times, which treat every collision as resisting the flow. Tunnelling between modes gives 60% of it, or 0.14 W/(m K), which is left out of the shares of the heat above. Our own correction for the longest sound waves, which phono3py's mesh samples poorly, gives 5% of the conductivity. In grains of 100 nm, whose walls scatter every phonon, it is 0.23 W/(m K), or 96% as much. That includes 0.14 W/(m K) of tunnelling, which was calculated again with the walls' scattering added to the modes' widths. Of the heat in those grains, tunnelling aside, half is carried below 15 cm⁻¹ and nine tenths below 35, and the lowest three branches carry 78%. Tunnelling isn't calculated again for the mean values without four-phonon scattering and with one isotope of each element, but is held at 0.14 W/(m K).", "By the fitted force constants, the lowest optical mode at Γ is 30 cm⁻¹, moving the atoms mostly perpendicular to c, with 53% of its kinetic energy on I, 36% on Ag and 12% on Cd; and the lowest mode of the waves that double the cell, at q = (1/2, 1/2, 0), is 16 cm⁻¹, with 51% of its kinetic energy on I, 34% on Ag and 15% on Cd. Under 40 cm⁻¹ the fit can be off by tens of cm⁻¹, and can hide a weak instability. A mode can be low because its atoms are heavy, so these shares needn't show which atom is held most loosely.", "At 600 K its phonons are strongly damped. Heat then also shifts their frequencies, which is left out, and can change the value by a third or more.", "A separate calculation of its harmonic spectrum, by frozen waves, found no imaginary mode at its own wavevectors."]}, "run_times": {"this_property": ["Drawing of randomly displaced supercells: 1 s on 4 vCPUs (AMD EPYC).", "r²SCAN+rVV10 single point, 34 runs: from 9 s (35 atoms, 4 k-points) to 21 s (35 atoms, 9 k-points) on 16 vCPUs (AMD EPYC), summing to 6.3 min.", "r²SCAN+rVV10 single point, 118 runs: from 7 s (21 atoms, 2 k-points) to 27 s (28 atoms, 4 k-points) on 4 vCPUs (AMD EPYC), summing to 33 min.", "r²SCAN DFPT permittivity and Born charges with their ground state (7 atoms, 75 k-points, further k-points of its own for the field's response): 17 s on 16 vCPUs (AMD EPYC).", "phono3py and FourPhonon, phonon Boltzmann transport with three-phonon scattering and randomly sampled four-phonon processes, after a fit of force constants to given forces (7 atoms, 1,694 three-phonon q-points): 4.0 min on 16 vCPUs (AMD EPYC).", "Together these used 5.0 vCPU-hours."]}}